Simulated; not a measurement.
{"formula": "Fr2NaScBr6", "space_group": "Fm-3m", "property": "electric field gradients and quadrupole couplings", "method": {"name": "r²SCAN+rVV10", "program": "dft", "known_error": "In our tests on 74 crystals, 83 quadrupole couplings of various elements lay typically 10% from the measured ones, and within 25% four times in five, though small ones can be far off."}, "notes": ["The gradients are for atoms at rest. Vzz is the tensor's principal value of largest size. A coupling is the size of eQVzz/h, for the isotope's tabulated quadrupole moment Q (Stone, IAEA, INDC(NDS)-0833, 2021).", "The values leave out spin–orbit coupling.", "The remaining notes are on the crystal's structure and ground state.", "Nearly all the compounds of Fr from which the hull is built are copies of like elements' compounds, so a missing competing phase is likelier than usual.", "The gap of a halide in r²SCAN+rVV10 is typically 25 to 35% too narrow, by our tests."], "values": {"sites": {"Fr": {"Vzz_1e21_V_per_m2": 0.0}, "Na": {"Vzz_1e21_V_per_m2": 0.0}, "Sc": {"Vzz_1e21_V_per_m2": 0.0}, "Br": {"Vzz_1e21_V_per_m2": 13.0, "asymmetry": 0.0, "Vzz_axis": "along ⟨100⟩ (along its bonds to Na and Sc)", "isotope": "79Br", "quadrupole_coupling_size_MHz": 97.1, "highest_NQR_line_MHz": 48.6}}}, "structure": {"cell": {"a": 11.039}, "sites": [["Fr", "8c", 0.25, 0.25, 0.25], ["Na", "4a", 0, 0, 0], ["Sc", "4b", 0.5, 0.5, 0.5], ["Br", "24e", 0.2605, 0, 0]], "relaxed_in": "r²SCAN+rVV10", "starting_structure": "a guess, made by putting other elements into another crystal's structure, with its cell estimated from like compounds, by learned potentials and a fit to DFT's volumes"}, "ground_state": {"method": "r²SCAN+rVV10", "program": "dft", "energy_above_hull_meV_per_atom": 0, "magnetic_order": "none"}, "notes_on_the_results": {"notes": ["Among the atoms of Br, Vzz lies along 3 different directions.", "By Löwdin's projections, Br's p orbital along the axis of Vzz holds 1.78 electrons, and the two across it 1.91 each on average. These counts move charge from anions to cations, so they compare only between sites with like neighbours, and to about 0.03 electron. In our tests an imbalance of under 0.2 electron followed the gradient poorly."]}, "run_times": {"this_property": ["r²SCAN+rVV10 single point with electric field gradients (10 atoms, 5×5×5 k-mesh): 30 s on 4 vCPUs (Intel Xeon).", "r²SCAN+rVV10 single point (10 atoms, 5×5×5 k-mesh): 36 s on 4 vCPUs (Intel Xeon).", "Together these used 4.4 vCPU-minutes."]}}